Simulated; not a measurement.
{"formula": "CeC2", "space_group": "I4/mmm", "property": "relaxed structure and ground state", "method": {"name": "r²SCAN+rVV10", "program": "dft", "in_general": "The crystal is relaxed with density functional theory in a plane-wave PAW code, using r²SCAN+rVV10, with spin. That is r²SCAN, a meta-GGA functional, with the nonlocal rVV10 term for dispersion forces. DFT starts from a learned potential's guess (PET-MAD or PET-OMat) where that lies near the starting structure, and from the starting structure too where the guess goes far. A few collinear magnetic orders are tried wherever a moment survives, and the relaxation keeps the starting symmetry unless such an order lowers it. All this is at 0 K, for perfectly ordered crystals, without zero-point energy, spin–orbit coupling or a Hubbard U."}, "notes": ["r²SCAN leaves the 4f electron of trivalent Ce at the Fermi level, which can make an insulator a metal. A partly filled 4f shell has several states in r²SCAN, and a calculation can end in one that is up to 0.1 eV per atom above the lowest."], "values": {"volume_Å3_per_atom": 15.23, "density_g_per_cm3": 5.97, "formation_energy_eV_per_atom": -0.306, "cohesive_energy_eV_per_atom": 6.89, "band_gap_eV": 0.0, "magnetic_order": "antiferromagnetic", "net_spin_moment_μB_per_formula_unit": 0.0, "largest_atomic_spin_moment_μB": 0.68}, "structure": {"cell": {"a": 3.788, "c": 6.368}, "sites": [["Ce", "2a", 0, 0, 0], ["C", "4e", 0, 0, 0.3978]], "relaxed_in": "r²SCAN+rVV10", "starting_structure": "a measured one from the Crystallography Open Database", "before_relaxation": {"space_group": "I4/mmm", "cell": {"a": 3.875, "c": 6.477}, "sites": [["Ce", "2a", 0, 0, 0], ["C", "4e", 0, 0, 0.4011]]}}, "measured": ["Measured at an unlisted temperature: a = 3.875 Å and c = 6.477 Å (Atoji, Journal of Chemical Physics 46, 1891, 1967; COD 1528322). The relaxed volume is 6.0% smaller. In the measured cell, the relaxed fractional coordinates put every atom within 0.03 Å of its measured place."], "notes_on_the_results": {"notes": ["Relaxed CeC₂: space group I4/mmm, 3 atoms in the primitive cell, 15.23 Å³ per atom, 5.97 g/cm³", "Neighbours: Ce has 10 C (2 at 2.53 and 8 at 2.76 Å) and 4 Ce at 3.79 Å. C has 1 C at 1.30 Å and 5 Ce (1 at 2.53 and 4 at 2.76 Å).", "Formation energy: −0.306 eV per atom, from fcc Ce (space group Fm-3m) and graphite (space group P6_3/mmc).", "Cohesive energy: 6.89 eV per atom, from free atoms. The elements' own are Ce 4.35, C 7.71. These all leave out spin–orbit coupling, which usually lowers a free atom's energy more than a bound one's, and so would probably lower the crystal's cohesive energy.", "Magnetism: antiferromagnetic, with no net moment. Spins are parallel out to 3.79 Å, and opposed in all of the Ce–Ce pairs at 4.16 Å and in none at 5.36 Å. The spins form alternating (001) layers, 3.2 Å apart. The moments within atomic spheres, whose radii are about 0.4 of each atom's shortest bond and so grow with it, are Ce ±0.68 μB.", "This is the lowest state found from nine collinear starts. On the structure relaxed from parallel spins, rougher runs with fewer k-points give the states these energies in meV per Ce, by the share of Ce–Ce pairs that are opposed: this order (none at 3.80 Å, all at 4.17 Å and none at 6.38 Å), −16.0; none at 3.80 Å, half at 4.17 Å and all at 6.38 Å, −8.0; parallel, 0; all at 3.80 Å, half at 4.17 Å and none at 6.38 Å, +2.2. With each relaxed and with the full k-points, this state lies 14.5 meV per Ce below parallel spins. The list leaves out further states, from +4.9 up.", "Band gap (r²SCAN+rVV10): none, so it is a metal. The density of states at the Fermi level, averaged over about 0.1 eV, is 0.58 per eV per atom."]}, "run_times": {"this_calculation": ["r²SCAN+rVV10 single point, 10 runs: from 4 s (3 atoms, 9×9×9 k-mesh, light settings) to 2.4 min (12 atoms, 200 k-points, spin-polarised, light settings) on 4 vCPUs (Intel Xeon), summing to 6.7 min.", "r²SCAN+rVV10 single point, 4 runs (spin-polarised): from 13 s (6 atoms, 2,400 k-points) to 84 s (12 atoms, 216 k-points, light settings) on 16 vCPUs, summing to 2.8 min.", "r²SCAN+rVV10 relaxation (3 atoms, 800 k-points, spin-polarised, 6 steps): 53 s on 4 vCPUs (Intel Xeon).", "r²SCAN+rVV10 relaxation, 2 runs (spin-polarised): 14 s (6 atoms, 392 k-points, 6 steps) and 2.2 min (3 atoms, 4,800 k-points, 7 steps) on 16 vCPUs (AMD EPYC).", "r²SCAN+rVV10 single point with band energies (6 atoms, 2,400 k-points, bands at 233 k-points, spin-polarised): 17 s on 16 vCPUs (AMD EPYC).", "Together these used 2.0 vCPU-hours."]}}